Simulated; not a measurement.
{"formula": "NaB3H8", "space_group": "Pmn2_1", "property": "orbital make-up of the electronic states", "method": {"name": "r²SCAN+rVV10, with Löwdin's projections of the states", "program": "our DFT code", "known_error": "In our tests on 61 crystals, our DFT code and VASP agreed within 0.05 eV on a centre and 1 point on a share nine times in ten, but another choice of orbitals often changes a share by 10 to 60% of itself, and typically moves a centre by 0.1 eV, or by 0.3 for an early metal's d and 0.7 for a metal's p."}, "notes": ["Our DFT code projects the states on free atoms' orbitals, made orthogonal by Löwdin's method, and our own script averages over energy, so counts and shares are approximate.", "A shell's centre is the mean energy of the middle 80% of its filled states, over all its element's atoms, and its marks are the means around their 10% and 90% points. Its count includes its share of the bonds, so a formally empty shell has one too.", "Energies are from the valence-band top, and states are counted down to −12 eV, or −17 for B 2p. A shell may have gaps between its marks, so its centre is a mean and needn't be a level. Weight in a distant band can pull a mark far out, and the centre too.", "The shares of the highest filled and the lowest empty state are means over any states that are degenerate with them. Those within 0.3 eV can differ, since a flatter band nearby can outweigh that state.", "The rest of the states lies in shells that aren't named, such as most elements' outer s, or in no orbital, as between the atoms. Most metals' empty p shells aren't projected on, so their neighbours' counts and shares take in part of that weight.", "The remaining notes are on the crystal's structure and ground state.", "The gap in r²SCAN+rVV10 is typically 20 to 30% too narrow, by our tests."], "caution": "The crystal's structure or ground state is in some doubt; see the notes after the results.", "structure": {"cell": {"a": 7.587, "b": 5.768, "c": 4.394}, "sites": [["Na", "2a", 0, 0.0698, 0], ["B", "2a", 0, 0.496, 0.3828], ["B", "4b", 0.117, 0.7478, 0.5036], ["H", "2a", 0, 0.3206, 0.5338], ["H", "2a", 0, 0.4669, 0.1116], ["H", "4b", 0.1747, 0.7689, 0.7575], ["H", "4b", 0.1806, 0.5525, 0.4315], ["H", "4b", 0.1845, 0.8719, 0.3156]], "relaxed_in": "r²SCAN+rVV10", "starting_structure": "a measured one from the Crystallography Open Database"}, "values": {"filled_shells": {"B 2p": {"electrons_per_atom": 2.6, "centre_eV": -2.28, "lower_mark_eV": -6.4, "upper_mark_eV": -0.3}, "H 1s": {"electrons_per_atom": 0.9, "centre_eV": -3.01, "lower_mark_eV": -8.2, "upper_mark_eV": -0.5}}, "shares_within_0.3_eV_of_the_valence_band_top_percent": {"B 2p": 62, "H 1s": 36, "the rest": 2}, "shares_within_0.3_eV_of_the_conduction_band_bottom_percent": {"H 1s": 42, "B 2p": 32, "the rest": 27}, "shares_of_the_highest_filled_state_percent": {"H 1s": 53, "B 2p": 46}, "shares_of_the_lowest_empty_state_percent": {"H 1s": 45, "B 2p": 33, "the rest": 22}}, "ground_state": {"method": "r²SCAN+rVV10", "program": "our DFT code", "energy_above_hull_meV_per_atom": 56, "magnetic_order": "none"}, "notes_on_the_results": {"notes": ["The remaining notes are on the crystal's structure and ground state.", "Its volume ends 8% smaller than in the measured structure from which it began, which is beyond the usual error."]}, "run_times": {"this_property": ["Our DFT code, r²SCAN+rVV10 single point with density of states (24 atoms, 120 k-points, 1,040-point k-mesh for the density of states): 27 s on 16 vCPUs (AMD EPYC)."]}}